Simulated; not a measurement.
{"formula": "C9H15NO8", "space_group": "P2_1", "property": "band gap", "method": {"name": "HSE06, without phonons or spin–orbit coupling, but for the values that name the coupling", "program": "dft", "known_error": "In our tests on crystals of molecules or rare-gas atoms, HSE06's gap was 2 to 4.6 eV narrower than our G₀W₀'s and 3.8 narrower than one measured band gap, though 0.3 above one edge of absorption."}, "notes": ["Coordinates of k are in the reciprocal axes of the conventional cell."], "structure": {"cell": {"a": 5.061, "b": 8.362, "c": 12.889, "beta": 95.35}, "sites": [["C", "2a", 0.0322, 0, 0.4061], ["C", "2a", 0.0645, 0.419, 0.7657], ["C", "2a", 0.1051, 0.0116, 0.2969], ["C", "2a", 0.1433, 0.9322, 0.5917], ["C", "2a", 0.1603, 0.4875, 0.1912], ["C", "2a", 0.2485, 0.3485, 0.7], ["C", "2a", 0.2434, 0.926, 0.4846], ["C", "2a", 0.3812, 0.6233, 0.0521], ["C", "2a", 0.4246, 0.0903, 0.0276], ["H", "2a", -0.0446, 0.8658, 0.5898], ["H", "2a", 0.0238, 0.6164, 0.564], ["H", "2a", 0.009, 0.4368, 0.1353], ["H", "2a", 0.0614, 0.9285, 0.0948], ["H", "2a", 0.1029, 0.0564, 0.6109], ["H", "2a", 0.099, 0.6046, 0.2171], ["H", "2a", 0.2032, 0.4084, 0.2572], ["H", "2a", 0.1799, 0.6168, 0.014], ["H", "2a", 0.3408, 0.1224, 0.2034], ["H", "2a", 0.393, 0.7568, 0.4009], ["H", "2a", 0.3991, 0.7717, 0.6484], ["H", "2a", 0.4245, 0.9981, 0.4841], ["H", "2a", 0.4131, 0.743, 0.0838], ["H", "2a", 0.4667, 0.3961, 0.1139], ["H", "2a", 0.449, 0.047, 0.8051], ["O", "2a", 0.0889, 0.3852, 0.8682], ["O", "2a", 0.1988, 0.3997, 0.6006], ["O", "2a", 0.2681, 0.9752, 0.0127], ["O", "2a", 0.2925, 0.7637, 0.462], ["O", "2a", 0.3095, 0.1027, 0.2803], ["O", "2a", 0.3308, 0.8728, 0.6708], ["O", "2a", 0.4382, 0.1828, 0.1054], ["O", "2a", 0.4319, 0.2543, 0.7219], ["N", "2a", 0.4081, 0.5073, 0.1393]], "relaxed_in": "r²SCAN+rVV10", "starting_structure": "a measured one from the Crystallography Open Database"}, "values": {"band_gap_eV": 4.33, "gap_type": "direct", "valence_top_at": "zone-boundary point k = (0.5, 0, −0.5)", "conduction_bottom_at": "zone-boundary point k = (0.5, 0, −0.5)", "least_direct_gap_eV": 4.33, "band_gap_with_spin_orbit_eV": 4.33}, "ground_state": {"method": "r²SCAN+rVV10", "program": "dft", "energy_above_hull_meV_per_atom": 194, "band_gap_eV": 3.41, "magnetic_order": "none"}, "notes_on_the_results": {"notes": ["Spin–orbit coupling doesn't change the gap in r²SCAN on this structure, and so is taken not to change HSE06's."]}, "run_times": {"this_property": ["HSE06 single point with band energies (66 atoms, 18 k-points, bands at 6 k-points): 51 s on 16 vCPUs (AMD EPYC).", "r²SCAN single point, 2 runs (66 atoms): 10 s (24 k-points) and 22 s (72 k-points) on 16 vCPUs (AMD EPYC).", "r²SCAN single point with band energies, 2 runs (66 atoms, 24 k-points): 12 s (bands at 5 k-points) and 26 s (bands at 50 k-points) on 16 vCPUs (AMD EPYC).", "r²SCAN+SOC single point with band energies (66 atoms, 24 k-points, with a search for the band edges over many further k-points): 1.9 min on 16 vCPUs (AMD EPYC).", "Together these used 63 vCPU-minutes.", "Of these, the runs added for a study of the band edges with spin–orbit coupling (methods run: r²SCAN, r²SCAN+SOC) used 50 vCPU-minutes.", "A calculation may also rest on runs that weren't added for it."]}}